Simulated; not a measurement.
{"material": "amorphous Sn₀.₇Zr₀.₃O₂ on Si", "family": "amorphous insulators on silicon, germanium and other cubic channels", "design": {"channel": "Si", "host": "Sn", "guest": "Zr", "share": 0.3, "nitrogen": 0}, "what": "one cell of amorphous Sn₀.₇Zr₀.₃O₂", "formula": "Sn25Zr11O72", "method": "Quenched from the melt with the learned potential PET-MAD, which also gave the vibrations, and relaxed with its cell in r²SCAN (our DFT code). The gap with vibrations is from one snapshot, so its difference from the gap at rest is noisy. A gap is at Γ. It passes over one filled level for every 20 anions, and up to as many empty ones that are spread over fewer than ten atoms. The optical permittivity is from r²SCAN in VASP.", "check_against_measurements": {"summary": "This method failed its check, against internal photoemission from one group on 12 channels and photoemission from seven groups on silicon. Between channels, a change in the insulator's conduction edge over the channel's valence edge was 0.68 eV off (root mean square), where 0.5 was allowed and predicting no change gives 0.70. A change of insulator was 0.69 eV off for electrons, against 0.64, and 0.87 for holes, against 0.92. Without silica, both were about twice as far off as predicting no change. Against internal photoemission, the conduction edges of insulators other than silica lay 0.5 eV too low on silicon, on average, and 0.5 eV too high on germanium. Barriers for holes were 0.7 eV too high on average, and Al₂O₃'s and HfO₂'s on silicon 0.9 to 2.3 eV too high. Nine of the alloy channels weren't compared, SiGe among them. The channel's gap, which the barrier for electrons subtracts, is unchecked, as are the density, the permittivity and the bonds.", "properties": {}}, "caveats": ["By our own rule, a cell is partly crystallised if its cations' strongest Bragg peak is over half a perfect crystal's. Glassy ones have 0.15 to 0.4 of it, and some lie between.", "The hybrid's gaps of these glasses can miss those of real films by about 2 eV either way. Silica's is 9.9 eV against a measured 8.9 (Afanas'ev and Stesmans, 2000)."], "quench_ps": 15.0, "partly_crystallised": false, "density_g_cm3": 5.725, "optical_permittivity_zz": 3.98, "gap_ev": {"r2scan": 2.295, "hse06": 3.277, "dielectric_dependent_pbe0": 4.027, "dielectric_dependent_pbe0_with_vibrations": 3.684}, "cations": {"Sn": {"anions_around": 5.52, "median_bond_angstrom": 2.059}, "Zr": {"anions_around": 6.818, "median_bond_angstrom": 2.146}}, "largest_force_left_ev_angstrom": 0.027, "structure_from_learned_potential": {"lattice_angstrom": [[11.417, 0.0, 0.0], [0.0, 11.417, 0.0], [0.0, 0.0, 11.417]], "sites_fractional": [["O", 0.3853, 0.7113, 0.0675], ["Sn", 0.9452, 0.9956, 0.3493], ["O", 0.899, 0.6036, 0.4668], ["O", 0.8945, 0.8169, 0.3812], ["Sn", 0.203, 0.1818, 0.8097], ["Sn", 0.0773, 0.2043, 0.2407], ["O", 0.7077, 0.5859, 0.8547], ["O", 0.2171, 0.8601, 0.1422], ["Sn", 0.0433, 0.4394, 0.762], ["O", 0.1161, 0.7332, 0.2736], ["O", 0.6593, 0.4991, 0.0511], ["O", 0.6999, 0.601, 0.3354], ["Sn", 0.9809, 0.4431, 0.419], ["O", 0.2637, 0.2251, 0.2379], ["O", 0.4371, 0.4813, 0.7184], ["O", 0.4472, 0.3913, 0.2977], ["Sn", 0.0266, 0.709, 0.4142], ["Sn", 0.2766, 0.3752, 0.3398], ["O", 0.0247, 0.8154, 0.9536], ["O", 0.6882, 0.3888, 0.224], ["O", 0.9816, 0.6276, 0.7774], ["O", 0.3158, 0.3095, 0.7703], ["O", 0.5033, 0.184, 0.6862], ["O", 0.2396, 0.0603, 0.6924], ["O", 0.5703, 0.7115, 0.4862], ["Sn", 0.4169, 0.8102, 0.4521], ["Zr", 0.2435, 0.5937, 0.5589], ["O", 0.8699, 0.4182, 0.7799], ["O", 0.5349, 0.7167, 0.7919], ["O", 0.5164, 0.8478, 0.9691], ["O", 0.7097, 0.9573, 0.0336], ["O", 0.9034, 0.1763, 0.2924], ["O", 0.0186, 0.9875, 0.5114], ["Sn", 0.3648, 0.7924, 0.7746], ["Zr", 0.0686, 0.4787, 0.1018], ["Zr", 0.7847, 0.5563, 0.1746], ["O", 0.1451, 0.7582, 0.5248], ["O", 0.1004, 0.0427, 0.2848], ["O", 0.8182, 0.8105, 0.6094], ["O", 0.6387, 0.1898, 0.4377], ["Zr", 0.5547, 0.6644, 0.9864], ["O", 0.0039, 0.9579, 0.7273], ["Sn", 0.5496, 0.6001, 0.6502], ["O", 0.6793, 0.7056, 0.1052], ["O", 0.3359, 0.3673, 0.031], ["O", 0.9241, 0.9349, 0.1783], ["O", 0.1908, 0.783, 0.7276], ["O", 0.4872, 0.5808, 0.1955], ["Zr", 0.1227, 0.6979, 0.8781], ["Sn", 0.7444, 0.2579, 0.3183], ["O", 0.7633, 0.8145, 0.8504], ["Zr", 0.6644, 0.1846, 0.7677], ["Sn", 0.77, 0.8462, 0.155], ["Sn", 0.8174, 0.6863, 0.7509], ["O", 0.3919, 0.8177, 0.2833], ["O", 0.2193, 0.4978, 0.222], ["Sn", 0.4268, 0.3356, 0.6104], ["Zr", 0.5076, 0.4201, 0.1155], ["O", 0.514, 0.9641, 0.4816], ["Sn", 0.6017, 0.0901, 0.0682], ["O", 0.9471, 0.4858, 0.2493], ["O", 0.1284, 0.4856, 0.9169], ["Sn", 0.8178, 0.3472, 0.6207], ["Zr", 0.3201, 0.4683, 0.8693], ["O", 0.681, 0.8667, 0.3089], ["O", 0.8301, 0.1797, 0.6689], ["O", 0.7032, 0.0125, 0.716], ["Zr", 0.2908, 0.6821, 0.2134], ["Sn", 0.765, 0.4336, 0.9188], ["O", 0.3044, 0.6442, 0.8599], ["O", 0.1365, 0.6488, 0.0659], ["Sn", 0.7553, 0.7178, 0.4639], ["O", 0.3651, 0.2043, 0.5107], ["O", 0.8054, 0.0208, 0.4577], ["O", 0.0739, 0.3053, 0.1039], ["Sn", 0.6443, 0.0228, 0.3845], ["Sn", 0.4045, 0.0569, 0.6022], ["O", 0.1046, 0.3207, 0.3728], ["Sn", 0.3587, 0.8879, 0.0488], ["Sn", 0.1409, 0.9173, 0.6213], ["Sn", 0.3385, 0.1979, 0.0822], ["O", 0.5786, 0.0814, 0.8956], ["O", 0.5383, 0.4703, 0.5207], ["O", 0.891, 0.7097, 0.1584], ["O", 0.279, 0.8799, 0.8986], ["Sn", 0.5241, 0.5497, 0.365], ["O", 0.118, 0.5528, 0.4395], ["O", 0.9845, 0.4033, 0.5928], ["Zr", 0.8671, 0.9979, 0.634], ["O", 0.8233, 0.3605, 0.4432], ["O", 0.3574, 0.6309, 0.3985], ["O", 0.0594, 0.267, 0.7918], ["O", 0.3016, 0.4271, 0.5071], ["Sn", 0.0482, 0.8063, 0.1243], ["O", 0.2388, 0.1212, 0.9662], ["O", 0.4727, 0.5098, 0.9558], ["O", 0.6779, 0.1079, 0.2265], ["O", 0.4288, 0.038, 0.1088], ["O", 0.7098, 0.2708, 0.922], ["O", 0.3018, 0.9244, 0.532], ["O", 0.4658, 0.9302, 0.721], ["Zr", 0.6208, 0.9096, 0.8374], ["O", 0.8915, 0.4863, 0.0325], ["O", 0.7241, 0.6043, 0.6196], ["O", 0.5137, 0.2406, 0.0926], ["O", 0.1904, 0.515, 0.7034], ["O", 0.3871, 0.7036, 0.6126], ["O", 0.6601, 0.3499, 0.689]]}, "structure_after_r2scan": {"lattice_angstrom": [[11.175, 0.277, 0.105], [0.277, 11.398, -0.047], [0.105, -0.047, 11.675]], "sites_fractional": [["O", 0.4009, 0.7179, 0.0644], ["Sn", 0.9507, 0.9971, 0.3492], ["O", 0.8958, 0.6109, 0.4549], ["O", 0.9084, 0.8258, 0.3912], ["Sn", 0.2156, 0.1826, 0.8082], ["Sn", 0.0779, 0.206, 0.2443], ["O", 0.7135, 0.5832, 0.8665], ["O", 0.2236, 0.8552, 0.1335], ["Sn", 0.0396, 0.4356, 0.7577], ["O", 0.1304, 0.734, 0.2748], ["O", 0.6614, 0.4898, 0.0595], ["O", 0.6933, 0.6156, 0.3326], ["Sn", 0.9746, 0.4443, 0.4235], ["O", 0.2676, 0.2231, 0.2403], ["O", 0.4223, 0.4891, 0.6987], ["O", 0.4438, 0.3808, 0.289], ["Sn", 0.0375, 0.7037, 0.4121], ["Sn", 0.2732, 0.3754, 0.3412], ["O", 0.0204, 0.8165, 0.9611], ["O", 0.674, 0.4056, 0.2523], ["O", 0.9717, 0.6213, 0.7791], ["O", 0.3261, 0.3107, 0.7723], ["O", 0.5024, 0.1653, 0.691], ["O", 0.238, 0.0593, 0.6904], ["O", 0.5814, 0.7218, 0.5113], ["Sn", 0.4211, 0.8025, 0.4571], ["Zr", 0.2523, 0.5805, 0.561], ["O", 0.8648, 0.4071, 0.7855], ["O", 0.5321, 0.7083, 0.7851], ["O", 0.5329, 0.8493, 0.9656], ["O", 0.7211, 0.9604, 0.053], ["O", 0.8997, 0.1805, 0.2924], ["O", 0.0219, 0.0002, 0.5085], ["Sn", 0.3573, 0.7901, 0.7715], ["Zr", 0.079, 0.4748, 0.1028], ["Zr", 0.7868, 0.5552, 0.1799], ["O", 0.1426, 0.7495, 0.5342], ["O", 0.1055, 0.043, 0.2824], ["O", 0.8015, 0.7963, 0.6071], ["O", 0.6253, 0.1992, 0.4435], ["Zr", 0.5732, 0.6672, 0.9717], ["O", 0.9925, 0.9651, 0.7184], ["Sn", 0.5476, 0.5977, 0.639], ["O", 0.6867, 0.7034, 0.1024], ["O", 0.3292, 0.3758, 0.026], ["O", 0.9278, 0.9293, 0.186], ["O", 0.1781, 0.7962, 0.741], ["O", 0.4794, 0.5764, 0.1978], ["Zr", 0.1067, 0.6919, 0.8757], ["Sn", 0.7372, 0.2629, 0.3298], ["O", 0.7491, 0.8055, 0.8471], ["Zr", 0.6609, 0.1856, 0.7739], ["Sn", 0.7727, 0.8415, 0.1624], ["Sn", 0.8061, 0.6795, 0.7429], ["O", 0.3988, 0.8193, 0.2917], ["O", 0.2185, 0.4955, 0.2226], ["Sn", 0.4477, 0.3268, 0.6091], ["Zr", 0.4958, 0.4256, 0.1038], ["O", 0.5119, 0.9625, 0.4765], ["Sn", 0.6007, 0.0878, 0.0707], ["O", 0.9485, 0.4768, 0.252], ["O", 0.1275, 0.4798, 0.9114], ["Sn", 0.7935, 0.3762, 0.6251], ["Zr", 0.3199, 0.4717, 0.8634], ["O", 0.6863, 0.8664, 0.3191], ["O", 0.8178, 0.1981, 0.6619], ["O", 0.7102, 0.0163, 0.7195], ["Zr", 0.3135, 0.6904, 0.2163], ["Sn", 0.7724, 0.4288, 0.93], ["O", 0.2935, 0.6498, 0.8619], ["O", 0.1292, 0.6421, 0.0588], ["Sn", 0.7548, 0.7373, 0.4486], ["O", 0.3722, 0.2018, 0.5146], ["O", 0.8008, 0.0287, 0.4518], ["O", 0.085, 0.2981, 0.1049], ["Sn", 0.6358, 0.0326, 0.384], ["Sn", 0.4009, 0.0518, 0.5989], ["O", 0.1022, 0.3164, 0.3782], ["Sn", 0.365, 0.8919, 0.0391], ["Sn", 0.1361, 0.9163, 0.6194], ["Sn", 0.3332, 0.2062, 0.082], ["O", 0.5828, 0.0765, 0.8997], ["O", 0.5508, 0.4655, 0.5121], ["O", 0.8969, 0.7033, 0.1755], ["O", 0.3039, 0.9085, 0.8872], ["Sn", 0.5363, 0.5213, 0.3526], ["O", 0.1229, 0.5431, 0.4414], ["O", 0.9697, 0.4171, 0.5958], ["Zr", 0.8637, 0.0235, 0.6245], ["O", 0.8148, 0.3649, 0.45], ["O", 0.3737, 0.6274, 0.4013], ["O", 0.0653, 0.2646, 0.781], ["O", 0.3114, 0.4184, 0.5037], ["Sn", 0.0542, 0.8001, 0.1269], ["O", 0.2452, 0.1293, 0.9638], ["O", 0.4743, 0.5154, 0.9486], ["O", 0.6647, 0.1174, 0.2335], ["O", 0.4278, 0.04, 0.1073], ["O", 0.7079, 0.2724, 0.92], ["O", 0.2974, 0.9211, 0.5291], ["O", 0.4668, 0.9178, 0.7046], ["Zr", 0.6094, 0.9106, 0.8193], ["O", 0.896, 0.4812, 0.04], ["O", 0.7295, 0.5618, 0.6349], ["O", 0.5124, 0.2445, 0.0842], ["O", 0.1842, 0.517, 0.7029], ["O", 0.3795, 0.703, 0.6117], ["O", 0.6274, 0.3455, 0.6865]]}, "run_times": ["r²SCAN and HSE06 on the channel's crystal in our DFT code (8 atoms): 26 s on 16 vCPUs (Intel Xeon).", "melt, quench and vibrations of the glass with PET-MAD, 6 runs (108 atoms): 1,077 to 2,449 s each on 4 vCPUs (AMD EPYC, Intel Xeon).", "r²SCAN relaxation of the glass in our DFT code, 6 runs (108 atoms): 269 to 759 s each on 16 vCPUs (AMD EPYC, Intel Xeon).", "levels of the glass in our DFT code, once with HSE06 and twice with dielectric-dependent PBE0, 6 runs (108 atoms): 345 to 586 s each on 16 vCPUs (AMD EPYC, Intel Xeon).", "melt and quench of the insulator on the channel with PET-MAD, 10 runs (224 atoms): 591 to 1,166 s each on 16 vCPUs (AMD EPYC, Intel Xeon).", "r²SCAN relaxation of the stack in our DFT code, 10 runs (224 atoms): 145 to 538 s each on 16 vCPUs (AMD EPYC, Intel Xeon)."]}